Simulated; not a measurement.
{"formula": "CaMgSn", "space_group": "P-62m", "property": "electric field gradients and quadrupole couplings", "method": {"name": "r²SCAN", "program": "dft", "known_error": "In our tests on 74 crystals, 83 quadrupole couplings of various elements lay typically 10% from the measured ones, and within 25% four times in five, though small ones can be far off."}, "notes": ["The gradients are for atoms at rest. Vzz is the tensor's principal value of largest size. A coupling is the size of eQVzz/h, for the isotope's tabulated quadrupole moment Q (Stone, IAEA, INDC(NDS)-0833, 2021). A site's number counts its element's sites in the structure's order.", "Spin–orbit coupling is left out, which can move the gradients at and beside Sn. In our tests it moved some heavy elements' by next to nothing, and Bi's in Bi₂Se₃ by over half."], "caution": "Some of these results are doubtful; see the notes after them.", "values": {"sites": {"Ca": {"Vzz_1e21_V_per_m2": 2.01, "asymmetry": 0.33, "isotope": "43Ca", "quadrupole_coupling_size_MHz": 1.98, "highest_NQR_line_MHz": 0.42}, "Mg": {"Vzz_1e21_V_per_m2": 0.59, "asymmetry": 0.73, "Vzz_axis": "along c", "isotope": "25Mg", "quadrupole_coupling_size_MHz": 2.83, "highest_NQR_line_MHz": 0.782}, "Sn1": {"Vzz_1e21_V_per_m2": 4.79, "asymmetry": 0.0}, "Sn2": {"Vzz_1e21_V_per_m2": -10.9, "asymmetry": 0.0}}}, "structure": {"cell": {"a": 7.677, "c": 4.716}, "sites": [["Ca", "3f", 0.4271, 0, 0], ["Mg", "3g", 0.7511, 0, 0.5], ["Sn", "1a", 0, 0, 0], ["Sn", "2d", "1/3", "2/3", 0.5]], "relaxed_in": "r²SCAN", "starting_structure": "a calculated one from the Open Quantum Materials Database"}, "ground_state": {"method": "r²SCAN", "program": "dft", "energy_above_hull_meV_per_atom": 0, "magnetic_order": "none"}, "notes_on_the_results": {"notes": ["At Ca, Sn1 and Sn2, a coarser mesh of k-points may change the gradient by up to a quarter, or by 0.04 × 10²¹ V/m² where it is small.", "The remaining notes are on the crystal's structure and ground state.", "The ground state's bands, in r²SCAN, touch or overlap only slightly, and that functional can close a real gap."]}, "run_times": {"this_property": ["r²SCAN single point with electric field gradients (9 atoms, 2,057 k-points): 27 s on 16 vCPUs (AMD EPYC).", "r²SCAN single point with electric field gradients (9 atoms, 1,134 k-points): 50 s on 4 vCPUs (AMD EPYC).", "Together these used 11 vCPU-minutes."]}}